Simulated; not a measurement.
{"formula": "CuSnF6", "space_group": "P-1", "property": "lattice thermal conductivity", "of": {"temperature_K": 300}, "method": {"name": "the phonons' Boltzmann equation with three-phonon, four-phonon and isotope scattering but none by spins, and wave-like tunnelling between branches, on forces from r²SCAN", "program": "The DFT code, phono3py 4.13 and FourPhonon 1.3, with our own scripts for the force constants", "known_error": "In our test of r²SCAN near 300 K on 44 crystals that are bonded in three dimensions, it lay typically 13% above single crystals' measured values and 50% above polycrystals', and one in ten was off by a factor of 2. None of those was a metal or a magnet, or held hydrogen."}, "notes": ["The conductivity is a mean over directions, for the perfect lattice as it is at 0 K, whether or not that survives to this temperature.", "The force constants were fitted to the forces in 86 randomly displaced supercells, with Born charges found by perturbation theory with PBEsol+U, on the crystal as relaxed in that, with a U of 7 eV on Cu.", "The forces are those of the antiferromagnetic state that was calculated, at 0 K. Heat that the spins carry is left out, and so is their scattering of phonons. That scattering would lower the lattice's part, above all where the spins are disordered. In our test at 300 K, MnF₂, MnO and MnTe, and NiO and Fe₂O₃ with a U, came out at 0.7 to 1.4 times their measured conductivities, but Cr₂O₃ at 3.4 times.", "The strongest bonds set the cubic forces' share, which says little of a loosely held atom.", "The carriers' medians are weighted by the heat that each mode carries, and that of the free path needn't be the product of the other two. These medians follow whichever modes still carry the heat, so more scattering can raise them.", "Branches are counted from the lowest at each wavevector.", "The phonons' mesh has 1,331 wavevectors, and a listed mode's share of the heat is that of all its equivalent wavevectors together. The modes nearest Γ also stand for the longer waves that the mesh misses, so their shares, and those of the lowest frequencies, depend on the mesh.", "Tunnelling between branches is in the conductivity, and is left out of the shares of the heat and of the medians.", "The grains' walls are taken to scatter every phonon. The values by axis within one grain have the bulk crystal's tunnelling.", "An element's sites are numbered in the order in which the structure lists them.", "The heat capacity and the diffusivity too are the vibrations' alone.", "Wavevectors q are in the reciprocal axes of the conventional cell.", "The values leave out spin–orbit coupling.", "The remaining notes are on the crystal's structure and ground state.", "r²SCAN can choose the wrong magnetic order, or give one to a crystal that really has none."], "caution": "The crystal's structure or ground state is in some doubt; see the notes after the results.", "structure": {"cell": {"a": 5.023, "b": 5.081, "c": 5.404, "alpha": 63.18, "beta": 89.68, "gamma": 62.08}, "sites": [["Cu", "1a", 0, 0, 0], ["Sn", "1f", 0.5, 0, 0.5], ["F", "2i", 0.1212, 0.1247, 0.2484], ["F", "2i", 0.2435, 0.1371, 0.7519], ["F", "2i", 0.4056, 0.4703, 0.2645]], "relaxed_in": "r²SCAN", "starting_structure": "a measured one from the Crystallography Open Database"}, "values": {"conductivity_W_per_m_K": 4.1, "conductivity_by_axis_W_per_m_K": {"a": 4.2, "b": 3.4, "c": 5.4}, "principal_conductivities_W_per_m_K": [2.8, 4.2, 5.4], "isotopically_pure_conductivity_W_per_m_K": 4.2, "conductivity_in_100_nm_grains_W_per_m_K": 3.4, "conductivity_by_axis_within_one_100_nm_grain_W_per_m_K": {"a": 3.5, "b": 2.9, "c": 4.4}, "frequency_below_which_heat_is_carried_in_100_nm_grains_cm-1": {"50%": 64, "90%": 218}, "percent_of_heat_by_the_lowest_three_branches_in_100_nm_grains": 77, "lattice_thermal_diffusivity_mm2_per_s": 1.6, "isochoric_heat_capacity_MJ_per_m3_K": 2.64, "heat_carriers": {"median_free_path_nm": 13, "median_speed_km_per_s": 2.4, "median_lifetime_ps": 4.8, "percent_of_heat_capacity_that_carries_half_the_heat": 2.5}, "frequency_below_which_heat_is_carried_cm-1": {"50%": 58, "90%": 192}, "percent_of_heat_by_frequency_cm-1": {"0 to 50": 42, "50 to 100": 39, "100 to 150": 6, "150 to 200": 4, "200 to 250": 2, "250 to 300": 1, "300 to 350": 1, "350 to 400": 1, "over 400": 5}, "percent_of_heat_by_branch": {"1": 31, "2": 29, "3": 22, "4": 2, "5": 1, "6": 1, "7 to 24": 14}, "modes_that_carry_the_most_heat": [{"branch": 3, "at": "q = (0, 0, 1/11)", "equivalent_wavevectors": 2, "frequency_cm-1": 28, "speed_km_per_s": 4.6, "lifetime_ps": 30, "percent_of_heat": 1.7}, {"branch": 3, "at": "q = (0, 1/11, 1/11)", "equivalent_wavevectors": 2, "frequency_cm-1": 25, "speed_km_per_s": 4.5, "lifetime_ps": 25, "percent_of_heat": 1.5}, {"branch": 3, "at": "q = (1/11, 0, 0)", "equivalent_wavevectors": 2, "frequency_cm-1": 22, "speed_km_per_s": 4.1, "lifetime_ps": 27, "percent_of_heat": 1.3}, {"branch": 2, "at": "q = (1/11, 0, 0)", "equivalent_wavevectors": 2, "frequency_cm-1": 21, "speed_km_per_s": 4.0, "lifetime_ps": 24, "percent_of_heat": 1.1}, {"branch": 2, "at": "q = (1/11, 1/11, 1/11)", "equivalent_wavevectors": 2, "frequency_cm-1": 17, "speed_km_per_s": 2.2, "lifetime_ps": 66, "percent_of_heat": 0.9}, {"branch": 1, "at": "q = (0, 1/11, 0)", "equivalent_wavevectors": 2, "frequency_cm-1": 13, "speed_km_per_s": 1.8, "lifetime_ps": 93, "percent_of_heat": 0.8}, {"branch": 3, "at": "q = (1/11, 1/11, 0)", "equivalent_wavevectors": 2, "frequency_cm-1": 23, "speed_km_per_s": 3.4, "lifetime_ps": 22, "percent_of_heat": 0.8}, {"branch": 1, "at": "q = (1/11, 1/11, 0)", "equivalent_wavevectors": 2, "frequency_cm-1": 17, "speed_km_per_s": 3.0, "lifetime_ps": 28, "percent_of_heat": 0.7}], "heat_capacity_weighted_anharmonic_linewidth_percent_of_frequency": 3.7, "cubic_forces_at_classical_thermal_displacements_percent_of_harmonic": 20, "four_phonon_percent_of_heat_carrying_phonons_scattering": 11, "tunnelling_percent_of_conductivity": 8}, "ground_state": {"method": "r²SCAN", "program": "dft", "energy_above_hull_meV_per_atom": 0, "magnetic_order": "antiferromagnetic", "kind_of_order_is_decided_in_this_method": false}, "notes_on_the_results": {"notes": ["The direction of the lowest principal value lies 6° from the normal to a and c.", "The conductivity would be 12% higher without four-phonon scattering, and 1% lower in the relaxation-time approximation.", "Our own correction for the longest sound waves, which phono3py's mesh samples poorly, gives 8% of the conductivity.", "Tunnelling isn't calculated again for the mean values without four-phonon scattering, with one isotope of each element and in grains, but is held at 0.35 W/(m K).", "By the fitted force constants, the lowest optical mode at Γ is 108 cm⁻¹, with 100% of its kinetic energy on F (42% on F2 and 35% on F1); and the lowest mode of the waves that double the cell, at q = (0, 1/2, 0), is 47 cm⁻¹, with 46% of its kinetic energy on Sn, 30% on F (14% on F2 and 13% on F1) and 24% on Cu.", "A separate calculation of its harmonic spectrum, by frozen waves, found no imaginary mode at its own wavevectors.", "The remaining notes are on the crystal's structure and ground state.", "The magnetic order is undecided, since the lowest states are too close to rank with confidence.", "The gap depends on the order: in r²SCAN and on the same k-points, another state, with a net moment of 1.0 μB per formula unit, has a gap that is 0.14 eV narrower.", "Without a U, the gap in r²SCAN of a compound with moments on an open d shell can be several times too narrow."]}, "run_times": {"this_property": ["Drawing of randomly displaced supercells: 2 s on 4 vCPUs (AMD EPYC).", "r²SCAN single point, 90 runs (spin-polarised): from 14 s (48 atoms, 2×2×2 k-mesh) to 97 s (80 atoms, 18 k-points) on 16 vCPUs (AMD EPYC), summing to 55 min.", "PBEsol+U single point, 4 runs (16 atoms, spin-polarised): from 7 s (24 k-points, light settings) to 17 s (48 k-points) on 4 vCPUs (AMD EPYC), summing to 46 s.", "PBEsol+U single point (16 atoms, 192 k-points, spin-polarised): 15 s on 16 vCPUs (AMD EPYC).", "PBEsol+U search for the lowest filling of the orbitals, 2 runs (16 atoms, 18 k-points, spin-polarised, light settings): 5 to 36 s each on 4 vCPUs (AMD EPYC).", "PBEsol+U relaxation (16 atoms, 48 k-points, spin-polarised, 7 steps): 12 s on 16 vCPUs (AMD EPYC).", "PBEsol+U single point with band energies, 2 runs (16 atoms, 192 k-points, spin-polarised): 15 s (bands at 21 k-points) and 35 s (bands at 132 k-points) on 16 vCPUs (AMD EPYC).", "PBEsol+U DFPT permittivity and Born charges with their ground state (16 atoms, 48 k-points, spin-polarised): 1.9 min on 16 vCPUs (AMD EPYC).", "phono3py and FourPhonon, phonon Boltzmann transport with three-phonon scattering and randomly sampled four-phonon processes, after a fit of force constants to given forces (8 atoms, 1,331 three-phonon q-points): 9.9 min on 16 vCPUs (AMD EPYC).", "Together these used 18 vCPU-hours."]}}